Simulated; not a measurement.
{"formula": "CoPt", "space_group": "Pmma", "property": "magnetic moments under pressure", "method": {"name": "r²SCAN, from cells of slightly less and more volume with the shape and atoms relaxed, at 0 K", "program": "dft", "known_error": "In our tests of r²SCAN on three strongly magnetic metals, the net moment's fall with pressure was within 12% of the measured one in two of them, but three times too small in YFe₂, and in 29 crystals whose d ln m/d ln V was 1 or more, another meta-GGA found no magnetic order in half, and typically differed by a factor of two in the rest."}, "notes": ["The values leave out spin–orbit coupling.", "The remaining notes are on the crystal's structure and ground state.", "r²SCAN puts the magnetic metals Cr, Fe and Co too low in energy beside many of their compounds, so one that has been made can seem unstable, most of all where that element is among its competing phases.", "r²SCAN can give a metal moments that are too large, or that the real one lacks, and can choose the wrong order."], "caution": "Some of these results are doubtful; see the notes after them.", "structure": {"cell": {"a": 4.288, "b": 2.686, "c": 4.639}, "sites": [["Co", "2e", 0.25, 0, 0.1611], ["Pt", "2f", 0.25, 0.5, 0.6788]], "relaxed_in": "r²SCAN", "starting_structure": "a calculated one from the Open Quantum Materials Database"}, "values": {"log_moment_slope_with_log_volume": 0.24, "hydrostatic_bulk_modulus_GPa": 228}, "ground_state": {"method": "r²SCAN", "program": "dft", "energy_above_hull_meV_per_atom": 4, "magnetic_order": "ferromagnetic"}, "notes_on_the_results": {"notes": ["With 2% less and more volume (steps of 0.02 in ln V), and the shape and atoms relaxed, in the same magnetic order, the pressure changes by +4.75 and −4.37 GPa, which is a bulk modulus of 228 GPa. Each 1% of volume changes a by 0.31%, b by 0.30% and c by 0.40%.", "The integral of the spin density's size, which is 1.44 μB per atom, changes by −0.52% when squeezed and by +0.44% when stretched, so d ln m/d ln V is 0.24. The net moment changes by −0.011 and +0.008 μB per formula unit.", "Its elastic constants didn't settle whether the structure is mechanically stable, and these results are for it with its symmetry kept."]}, "run_times": {"this_property": ["r²SCAN relaxation in a fixed cell, 6 runs (4 atoms, 3,740 k-points, spin-polarised): from 19 s (1 step) to 34 s (4 steps) on 16 vCPUs (AMD EPYC), summing to 2.8 min."]}}